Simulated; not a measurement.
{"formula": "NiAuF", "space_group": "Cmc2_1", "property": "magnetocrystalline anisotropy and orbital moments", "method": {"name": "r²SCAN with spin–orbit coupling, by second variation with a local stand-in for r²SCAN's exchange–correlation kernel in the spins' response", "program": "dft", "known_error": "On 20 ferromagnetic metals in our tests, given their measured structures and orders, it had the measured easy direction for 15 and the anisotropy constant within a factor of two for 10, but another order can reverse its sign."}, "notes": ["The finest k-mesh has 4,200 points, with 60 empty bands and a smearing of 0.1 eV.", "The remaining notes are on the crystal's structure and ground state.", "Without a U, r²SCAN can turn an insulating oxide or halide with moments into a metal.", "r²SCAN can give a metal moments that are too large, or that the real one lacks, and can choose the wrong order."], "values": {"anisotropy_constant_MJ_per_m3": null}, "structure": {"cell": {"a": 2.806, "b": 12.073, "c": 5.212}, "sites": [["Ni", "4a", 0, 0.1529, 0], ["Au", "4a", 0, 0.4777, 0.2005], ["F", "4a", 0, 0.2644, 0.7041]], "relaxed_in": "r²SCAN", "starting_structure": "a calculated one from the Alexandria database"}, "ground_state": {"method": "r²SCAN", "program": "dft", "energy_above_hull_meV_per_atom": 277, "magnetic_order": "antiferromagnetic"}, "notes_on_the_results": {"notes": ["None of the figures below is given as a value, since it is an oxide or a halide that comes out as a metal, which is often false and then spoils the anisotropy.", "Spin–orbit coupling is added to the collinear state by second variation. In r²SCAN the spin moments within atomic spheres are Ni ±1.39 μB.", "The easiest direction comes out as b. Spins along a cost 0.381 meV per magnetic atom more, and along c, the hardest, 0.544. The barrier between the first two is K = 1.38 MJ/m³, to within about 0.38 from the k-points and their smearing.", "Orbital moments within atomic spheres, in second variation, with the spins along b and then along a, and positive where parallel to the atom's spin: Ni 0.070 and 0.084 μB.", "In the calculated order, spins are parallel out to 2.81 Å, and opposed in all of the Ni–Ni pairs at 3.78 Å and in all at 4.52 Å. The real crystal's pattern can be another."]}, "run_times": {"this_property": ["r²SCAN single point with force-theorem magnetic anisotropy, 2 runs (6 atoms, 525 k-points, spin-polarised): 57 s and 3.2 min (4,200-point k-mesh for the non-self-consistent bands) on 16 vCPUs (AMD EPYC).", "pymatgen, Ewald sums of magnetic dipoles: 1 s on 4 vCPUs (AMD EPYC).", "Together these used 66 vCPU-minutes."]}}